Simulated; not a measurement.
{"formula": "Ta2VRh", "space_group": "P4/mmm", "property": "electric field gradients and quadrupole couplings", "method": {"name": "r²SCAN", "program": "dft", "known_error": "In our tests on 74 crystals, none a known magnet or with a U, 83 quadrupole couplings lay typically 10% from the measured ones, but small ones can be far off, and in four salts with nearly degenerate d orbitals Fe's Mössbauer splittings were mostly 1.6 to 3 times too large."}, "notes": ["The gradients are for atoms at rest. Vzz is the tensor's principal value of largest size. A coupling is the size of eQVzz/h, for the isotope's tabulated quadrupole moment Q (Stone, IAEA, INDC(NDS)-0833, 2021).", "Spin–orbit coupling is left out, which can move the gradients at and beside Ta. In our tests it moved some heavy elements' by next to nothing, and Bi's in Bi₂Se₃ by over half.", "The gradients are those of the magnetic state, whose order, uneven filling of the orbitals or slight distortion can give a site a gradient or an asymmetry that the structure's symmetry forbids. Where it makes a site's atoms differ, the largest is given. An NQR line leaves out the hyperfine field of that order, which would split it."], "caution": "Some of these results are doubtful; see the notes after them.", "structure": {"cell": {"a": 3.15, "c": 6.31}, "sites": [["Ta", "2g", 0, 0, 0.2417], ["V", "1c", 0.5, 0.5, 0], ["Rh", "1d", 0.5, 0.5, 0.5]], "relaxed_in": "r²SCAN", "starting_structure": "a calculated one from the Alexandria database"}, "values": {"sites": {"Ta": {"Vzz_1e21_V_per_m2": 0.98, "asymmetry": 0.0, "isotope": "181Ta", "quadrupole_coupling_size_MHz": 75.4, "highest_NQR_line_MHz": 16.1}, "V": {"Vzz_1e21_V_per_m2": 4.14, "asymmetry": 0.0, "Vzz_axis": "along c", "isotope": "51V", "quadrupole_coupling_size_MHz": 5.21, "highest_NQR_line_MHz": 1.12}, "Rh": {"Vzz_1e21_V_per_m2": -9.11, "asymmetry": 0.0}}}, "ground_state": {"method": "r²SCAN", "program": "dft", "energy_above_hull_meV_per_atom": 36, "magnetic_order": "ferromagnetic", "kind_of_order_is_decided_in_this_method": false}, "notes_on_the_results": {"notes": ["By Löwdin's projections, V's d orbitals hold 4.04 electrons, and dxy + dx²−y² − (dxz + dyz)/2 − dz² is −0.01, with z along the axis of Vzz. These counts move charge from anions to cations, so they compare only between sites with like neighbours, and to about 0.03 electron. A positive imbalance makes Vzz more positive, but uneven p orbitals, which aren't counted, often outweigh it.", "At Ta and Rh, a coarser mesh of k-points may change the gradient by up to a quarter, or by 0.04 × 10²¹ V/m² where it is small.", "The remaining notes are on the crystal's structure and ground state.", "The magnetic order is undecided, since the lowest states are too close to rank with confidence. DFT often gives a metal weak moments that the real one lacks, so this one's may not be real."]}, "run_times": {"this_property": ["r²SCAN single point with electric field gradients, 2 runs (4 atoms, spin-polarised): 39 s (5,832 k-points) and 1.7 min (15,552 k-points) on 16 vCPUs (AMD EPYC).", "r²SCAN single point (4 atoms, 3,388 k-points, spin-polarised): 1.7 min on 4 vCPUs (AMD EPYC).", "Together these used 44 vCPU-minutes."]}}